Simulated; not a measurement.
{"formula": "BaTiF6", "space_group": "R-3m", "property": "point defect", "of": {"defect": "Y on Ba's site"}, "method": {"name": "r²SCAN supercell at one k-point, searched from several starting structures in PBEsol, relaxed in VASP, given its energies by single points in our DFT code, corrected for its size, and set against HSE06's band edges", "program": "VASP 6.6.1 for the supercells' structures, with our DFT code for their energies, our DFT code for the band edges and the permittivity, and pydefect 0.10.1 for the correction", "known_error": "Twenty donors' levels were 0.15 eV from measured ones on average, but the seven deeper than 0.1 eV were 0.4 off and the worst 1.4; formation energies were 0.5 eV off for Schottky and Frenkel pairs, nearly all in halides, and a like calculation of neutral oxygen vacancies was 0.8 eV off. All those tests but the oxygen vacancies' had VASP's energies for the supercells, and not our DFT code's. The cells weren't relaxed again in our DFT code, which would usually change the energies only slightly. A capture's relaxation and emission peak are more sensitive to that."}, "notes": ["Charges from +1 to −1 were calculated, in a supercell of 64 atoms whose images lie 9.8 Å apart. There, at one mean-value k-point, away from Γ, VASP relaxed ten defect structures with PBEsol, and then, with r²SCAN, the best at each charge that the defect held. A relaxation stops, often at its first step in the second functional, once it is predicted to gain under 4 meV more in the first or 8 meV in the second, and that gain is counted. One that runs out of steps may have up to 50 meV left. The size correction (after Kumagai and Oba) uses a static permittivity of 9.7 to 12.2 by axis.", "Only the nearest neighbours are listed, so longer bonds may be left out. Where Y has a partly filled d shell, its levels are less sure, since r²SCAN misplaces such a shell. HSE06 often makes so wide a gap too narrow, by a few tenths of an eV or, in the widest, by over 2 eV, so levels may lie further from one edge or both than is given, and one just inside the true gap may be missed. The edges' error also passes into the formation energies of charged states, and of those with a shallow or localised carrier.", "The remaining notes are on the crystal's structure and ground state.", "The gap of a halide in r²SCAN is typically 25 to 35% too narrow, by our tests."], "caution": "Some of these results are doubtful; see the notes after them.", "values": {"host_band_gap_eV": 6.71, "stable_charges": [1, 0], "further_charges_may_be_stable": true, "transition_levels": [{"charges": "+1/0", "above_valence_band_eV": 4.54, "below_conduction_band_eV": 2.17, "kind": "electron localised at the defect"}], "formation_energy_with_fermi_level_at_valence_band_top_eV": {"+1": -3.84, "0": 0.71}, "formation_energy_with_fermi_level_in_mid_gap_eV": -0.48, "growth_for_these_energies": {"favours_the_defect": "most", "chemical_potentials_from_elements_at_0_K_eV": {"Y": -4.89, "Ba": -4.13}, "in_equilibrium_with": ["solid TiF₃ from the Materials Project", "solid YF₃ from the Materials Project"]}, "unpaired_electrons": {"+1": 0, "0": 1}, "capture_of_a_carrier": {"charge_before": 0, "captures": "hole", "zero_phonon_line_eV": 4.54, "relaxation_energy_eV": 1.42, "mean_phonon_energy_meV": 53, "huang_rhys_factor": null, "classical_barrier_to_nonradiative_capture_eV": 1.73, "emission_peak_if_radiative_eV": 3.13, "emission_width_at_300_K_eV": 0.73}}, "structure": {"cell": {"a": 7.408, "c": 7.224}, "sites": [["Ba", "3a", 0, 0, 0], ["Ti", "3b", 0, 0, 0.5], ["F", "18h", 0.1163, 0.8837, 0.6562]], "relaxed_in": "r²SCAN", "starting_structure": "a calculated one from the Materials Project"}, "ground_state": {"method": "r²SCAN", "program": "our DFT code", "energy_above_hull_meV_per_atom": 0, "magnetic_order": "none"}, "notes_on_the_results": {"notes": ["Aligned by the mean electrostatic potential, HSE06's valence-band top lies 1.05 eV below r²SCAN's, and its conduction-band bottom 0.65 eV above r²SCAN's, whose gap is 5.01 eV with the supercell's settings. Unless it is said below, a deep level stays put while those edges move, so its depth changes by that edge's shift.", "The formation energies and levels are from single points in our DFT code with r²SCAN, at the same k-point, on the structures that VASP relaxed: the perfect cell's and the defect's at a charge of +1, and also as the trapped electron distorts it. The elements' energies are our DFT code's too, as the chemical potentials are. The structures, the spins, the orbitals that decide which states count and the relaxation that follows a capture are VASP's. So are r²SCAN's own gap and band edges above, and the energy by which the perfect crystal traps a carrier, which therefore compares only roughly with the energies here.", "At the level (+1/0) the electron is localised on a single Ti (one with 6 F neighbours). Its energy is taken from the orbital that it fills, in the distorted cell with that orbital empty, since r²SCAN would spread it out, and moves with the conduction-band bottom from r²SCAN to HSE06. It isn't known whether the defect can turn negative, since no starting structure put a second electron into the first one's distortion.", "At a charge of +1, it has 9 F at 2.22 to 2.97 Å, where Ba had 12 F at 2.79 to 2.90 Å (of which 3 F are now 3.10 to 3.38 Å away), and lies 0.5 Å off the site. At a charge of 0 the defect has the localised electron. 89% of its orbital is on one Ti. The Ti's 6 bonds to F, of 1.84 to 1.97 Å, lengthen by between 0.03 and 0.12 Å. Farther out, three F at 5.72 to 5.88 Å move most, by 0.45 to 0.57 Å.", "At a charge of 0 the defect can capture a hole from the valence-band top, which frees 4.54 eV. The atoms then move, by 8.2 amu^½ Å in mass-weighted distance, and give 1.42 eV to phonons, so the emission peaks at 3.13 eV. Of that relaxation, 0.48 eV is the correction for the cell's size, mostly for the ions' polarisation beyond it. The motion and its forces are only those within the cell. By the forces that set off that motion, the phonons' mean energy is 53 meV, and so the Huang–Rhys factor is 27. That makes the band 0.65 eV wide at half its height in the cold, and 0.73 eV at 300 K. The two states' parabolas cross 1.7 eV up, which is the classical barrier to capture without light. Any error in HSE06's gap passes into these energies. Stiff modes rule the phonons' mean energy, and far softer ones the atoms' motion, so that Huang–Rhys factor can't be trusted. The hole is taken from its band's edge, though by this method it first traps itself in this crystal, by 1.45 eV, which would lower the zero-phonon line by as much. In our tests in GaN, this method's emission peaks were 0.15 to 0.9 eV too low.", "At a charge of −1 the extra electrons spread widely from each of the search's usual starting structures that settled in PBEsol, whose conduction band lies too low. So four distorted starting structures were relaxed again at a k-point where that band lies 0.07 eV higher. None gave a settled structure with those electrons localised in the gap. A DX centre isn't ruled out.", "By this method an electron also traps itself in the perfect crystal, by 1.36 eV, so no more than the rest of its depth binds it to the defect.", "F₂ is taken as no richer than at 1000 K and 1 bar, and all else is at 0 K. With the Fermi level less than 3.84 eV above the valence-band top its energy is below zero, so it would form until it had pushed the Fermi level back."]}, "run_times": {"this_property": ["Our DFT code, r²SCAN single point, 4 runs: from 6 s (8 atoms, 100 k-points) to 19 s (64 atoms, 1 k-point, charged cell) on 4 vCPUs, summing to 57 s.", "Our DFT code, HSE06 single point with band energies (8 atoms, 54 k-points, bands at 1 k-point): 15 s on 16 vCPUs (AMD EPYC).", "Our DFT code, r²SCAN single point with band energies, 2 runs (8 atoms, 160 k-points): 6 s (bands at 4 k-points) and 10 s (bands at 18 k-points) on 4 vCPUs.", "Our DFT code, r²SCAN DFPT Γ-point phonons, permittivity and Born charges with their ground state (8 atoms, 100 k-points, further k-points of its own for the field's response): 16 s on 16 vCPUs (AMD EPYC).", "pydefect, finite-size charge corrections, 15 runs: 2 to 3 s each on 4 vCPUs, summing to 38 s.", "Its runs, timed or not, include those on the perfect crystal, and any on an element, but not those behind its hull of competing phases."]}}